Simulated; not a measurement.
{"formula": "Mg6InGa", "space_group": "P4/mmm", "property": "plasma frequency and Fermi velocity", "method": {"name": "r²SCAN", "program": "The DFT code and BoltzTraP2 26.3.1", "known_error": "In our tests on 28 metals, its plasma frequencies missed the measured ones by 13% in the median and were mostly too high, most of all in the magnets Fe and FeSn, at 1.7 and 2.6 times the measured."}, "notes": ["BoltzTraP2 interpolated the bands from 1920 irreducible k-points. The sums over the Fermi surface are at 300 K, without spin–orbit coupling. The plasma frequency is Drude's, unscreened. All electrons are taken to have one mean free path λ, which isn't calculated. Correlations that make electrons heavier are left out."], "structure": {"cell": {"a": 4.392, "c": 8.772}, "sites": [["Mg", "1a", 0, 0, 0], ["Mg", "1b", 0, 0, 0.5], ["Mg", "4i", 0, 0.5, 0.259], ["In", "1c", 0.5, 0.5, 0], ["Ga", "1d", 0.5, 0.5, 0.5]], "relaxed_in": "r²SCAN", "starting_structure": "a calculated one from the Alexandria database"}, "values": {"plasma_frequency_eV": 7.41, "rms_fermi_velocity_1e5_m_per_s": 10.9, "resistivity_times_mean_free_path_1e-16_ohm_m2": 10.1, "lowest_plasma_frequency_eV": 7.23, "highest_plasma_frequency_eV": 7.5, "resistivity_times_mean_free_path_along_best_axis_1e-16_ohm_m2": 9.87, "resistivity_times_mean_free_path_along_worst_axis_1e-16_ohm_m2": 10.6}, "ground_state": {"method": "r²SCAN", "program": "dft", "energy_above_hull_meV_per_atom": 21, "magnetic_order": "none"}, "notes_on_the_results": {"notes": ["The plasma frequency is 7.50 eV in the ab plane and 7.23 along c, with a root mean square of 7.41. On their own k-mesh, these sums have 0.38 states per eV and atom at the Fermi level.", "The resistivity times λ is 9.87 × 10⁻¹⁶ Ω m² in the ab plane and 10.6 along c, with a harmonic mean of 10.1."]}, "run_times": {"this_property": ["r²SCAN single point with band energies, 2 runs (8 atoms, 294 k-points): 11 s (bands at 56 k-points) and 16 s (bands at 126 k-points) on 4 vCPUs (AMD EPYC).", "r²SCAN single point with band energies, 7 runs (8 atoms, 294 k-points): from 7 s (bands at 288 k-points) to 23 s (bands at 1,920 k-points) on 16 vCPUs (AMD EPYC), summing to 79 s.", "BoltzTraP2, band interpolation and Boltzmann transport, 5 runs (8 atoms, 7 bands): from 14 s (56 irreducible k-points) to 42 s (1,920 irreducible k-points) on 4 vCPUs (Intel Xeon), summing to 1.7 min.", "Together these used 30 vCPU-minutes."]}}